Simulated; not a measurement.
{"formula": "NiGa2S4", "space_group": "P-3m1", "property": "relaxed structure and formation energy", "method": {"name": "r²SCAN+rVV10", "program": "dft", "known_error": "On layered crystals in our tests, it missed measured formation enthalpies by 0.08 eV per atom and volumes by 1.9% on average. Its competing phases and elements may have used any of our builds. Put on one zero, their energies agreed within 0.13 meV per atom in nine of ten, but about one magnetic run in fifty ended in another state."}, "notes": ["A learned potential took the relaxation's first steps, and DFT finished it. No distortion of lower symmetry was looked for, except any that an order of spins or orbitals brings, so the crystal may be unstable against one.", "The hull is built from a list of measured and predicted phases of these elements, in the same method. Most of those were relaxed by a learned potential and then loosely by DFT, which in a few left the potential's cell as it was.", "In our tests the cohesive energies of 22 transition metals missed by 0.4 eV per atom on average, and a compound carries its elements' errors in proportion.", "A label such as S1 counts that element's sites, in the structure's order.", "Its gap is called direct or indirect in the zone of the magnetic cell, which is 4 times as large as the crystal's primitive cell and folds its bands.", "Without a U, the gap in r²SCAN+rVV10 of a compound with moments on an open d shell can be several times too narrow.", "r²SCAN+rVV10 can choose the wrong magnetic order, or give one to a crystal that really has none."], "caution": "Some of these results are doubtful; see the notes after them.", "structure": {"cell": {"a": 3.612, "c": 12.022}, "sites": [["Ni", "1a", 0, 0, 0], ["Ga", "2d", "1/3", "2/3", 0.2818], ["S", "2d", "1/3", "2/3", 0.0991], ["S", "2d", "1/3", "2/3", 0.6327]], "relaxed_in": "r²SCAN+rVV10", "before_relaxation": {"source": "a calculated one from the Materials Project", "space_group": "P-3m1", "cell": {"a": 3.649, "c": 12.527}, "sites": [["Ni", "1a", 0, 0, 0], ["Ga", "2d", "1/3", "2/3", 0.2704], ["S", "2d", "1/3", "2/3", 0.0928], ["S", "2d", "1/3", "2/3", 0.646]]}}, "values": {"formation_energy_eV_per_atom": -0.749, "energy_above_hull_meV_per_atom": 0, "cohesive_energy_eV_per_atom": 4.07, "band_gap_eV": 1.13, "gap_is_direct": true, "least_direct_gap_eV": 1.13, "density_g_per_cm3": 3.99, "volume_Å3_per_atom": 19.41, "magnetic_order": "antiferromagnetic", "kind_of_order_is_decided_in_this_method": true, "net_moment_μB_per_formula_unit": 0.0, "dimensions_of_bonding": 2, "is_polar": false, "nearest_neighbours_Å": {"Ga–S": 2.2, "Ni–S": 2.4}, "neighbours": {"Ni": "6 S at 2.40 Å [NiS₆ octahedron, angles 82 to 98°]", "Ga": "4 S (1 at 2.20 and 3 at 2.33 Å) [GaS₄ tetrahedron, angles 102 to 116°]", "S1": "1 Ga at 2.20 Å and 3 Ni at 2.40 Å", "S2": "3 Ga at 2.33 Å"}, "shortest_distances_of_other_pairs_Å": {"Ni–Ni": 3.61, "Ga–Ga": 3.61, "Ni–Ga": 3.98}, "lowest_mixture_of_other_formulas": [{"formula": "Ga2S3", "space_group": "Cc", "share_of_atoms": 0.714, "formation_energy_eV_per_atom": -0.816, "structure_is_from": "the Materials Project"}, {"formula": "NiS", "space_group": "P6_3/mmc", "share_of_atoms": 0.286, "formation_energy_eV_per_atom": -0.506}], "energy_above_that_mixture_meV_per_atom": -21}, "measured": ["Measured: band gap 1.6 eV (0 K, indirect absorption edge against temperature).", "Measured: optical gap 1.5 eV (trigonal layered, single crystal, reflectance with Kramers-Kronig analysis).", "Measured: smallest direct gap 1.71 eV (0 K, direct absorption edge against temperature)."], "notes_on_the_results": {"notes": ["Through its 6 S, Ni shares edges with 6 Ni, and corners with 6 Ga. Through its 4 S, Ga shares corners with 3 Ni and 6 Ga (Ga–S–Ga 102°).", "The strongest bonds, judged by their lengths, form layers, and the shortest contact between those is S–S at 3.81 Å.", "The formation energy is relative to ferromagnetic fcc Ni, α-Ga and orthorhombic S₈.", "Learned potentials relaxed some other structures of this formula and put them higher, and DFT didn't calculate them, so one may still be lower.", "In rougher runs, whose k-points may differ, another magnetic order lies only 1.8 meV per Ni above the one that is given, and has a gap in r²SCAN+rVV10 that is about 0.4 eV wider.", "In its magnetic order, a distortion shifts atoms by up to 0.02 Å, which is averaged out in the structure that is given. Before that averaging, Ni has 6 S (1 at 2.38, 2 at 2.40 and 3 at 2.41 Å)."]}, "run_times": {"relaxation_and_ground_state": ["r²SCAN+rVV10 single point, 5 runs: from 4 s (7 atoms, 98 k-points, light settings) to 8 s (14 atoms, 49 k-points, spin-polarised, light settings) on 4 vCPUs (AMD EPYC), summing to 31 s.", "r²SCAN+rVV10 single point, 4 runs (spin-polarised, light settings): from 5 s to 10 s (both of those: 14 atoms, 48 k-points) on 16 vCPUs, summing to 32 s.", "r²SCAN+rVV10 relaxation (7 atoms, 98 k-points, spin-polarised, 8 steps): 16 s on 4 vCPUs (AMD EPYC).", "r²SCAN+rVV10 relaxation, 5 runs (spin-polarised): from 5 s (7 atoms, 300 k-points, 3 steps) to 80 s (28 atoms, 144 k-points, 2 steps) on 16 vCPUs, summing to 2.4 min.", "r²SCAN+rVV10 single point with band energies, 2 runs (28 atoms, 144 k-points, spin-polarised): 46 s (bands at 11 k-points) and 69 s (bands at 65 k-points) on 16 vCPUs.", "Together these used 81 vCPU-minutes."]}}